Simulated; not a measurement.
{"fragment": "CHC", "formula": "C2H", "covered_by": "O*, 20 in the cell, or 13.7 a nm²", "face": "θ-CuAl₂(001)", "about": "Part of a network of reactions for the thermal atomic layer deposition of CuAl2 on itself. The slab was cut from the crystal at rev-vdW-DF2's lattice (a = 6.044, c = 4.870 Å), and is 7.1 Å thick, with its lowest 55% of atoms held and Al outermost. In rev-vdW-DF2 it had the lowest surface energy of 29 endings of 9 low-index faces that aren't polar, each in its smallest cell, at chemical potentials midway between those of the film's equilibria with its two neighbouring solids. In rev-vdW-DF2's tests of this slab with Cl, CO and an adatom, a finer k-mesh than the energies' moved an energy of adsorption by up to 0.07 eV (5.8%), a wider cell (where the site was the same) by 0.02 eV (1.8%), and more held layers by 0.10 eV (8.0%), where the percentages are of those energies' mean size. The film is taken to be this form of the crystal, though it may grow in another, or be amorphous.", "method": "Plane-wave PAW DFT in our DFT code. rev-vdW-DF2 made the structures and vibrations, from starts that learned potentials proposed, and r²SCAN+rVV10, optB88-vdW and RPBE are single points on those structures. optB88-vdW is close kin to rev-vdW-DF2, so their agreement shows little. RPBE has no dispersion, so it binds large fragments too weakly, to the slab and to each other. A star marks what is adsorbed. Energies are electronic, with no zero-point energy unless they say so. PET-MAD ran with D3 dispersion. The slab is Al64Cu24, with its lowest 48 atoms held, in a cell of 1.46 nm² by 25 Å, with a dipole correction. Its k-mesh is 3×3 for structures and 3×3 for energies, which are extrapolated from a Gaussian smearing of 0.2 eV. Each energy had a search for lower electronic states. rev-vdW-DF2's also tested for a magnet, and the other methods have spin only where it found one. In a bond or a structure the slab's atoms are marked (s) and the layer's (l), and z is from the slab's highest atom under the layer alone. Atoms count as bonded within 1.22 times the sum of their covalent radii plus 0.1 Å, and hollows of different stacking aren't told apart. Wavenumbers are with the slab held still, so by the reduced mass the stretch of a bond to one of its atoms is too low, by up to about half where that atom is much the lighter. The layer is held still too, so the stretch of a heavy atom's bond to one of its light atoms can be several times too low. The layer's copies are spectators, and whatever the equation names is added to them. Every structure has that same count, which stay whole on the slab but are arranged anew, and its energy is taken against the layer alone, as its own search arranged it, which needn't be the lowest way. What is added can squeeze the spectators into the rest of a small cell, which can cost more than on a wide face at this coverage. Only a metal atom that is added, bare or in a complex, may bond to spectators, and not if one of its ligands is their like. Any other bond to one counts as another species, and so as another step. Whether such a layer would form, or last at a process's temperature, isn't tested here.", "the_layer_alone_in_rev-vdW-DF2": {"copies_by_their_bonds": {"O to 3 Al": 12, "O to 2 Al and 1 Cu": 6, "O to 2 Al": 2}, "copies_under_a_slab_atom": 3, "it_rebuilds_the_face": "It moves atoms of the slab by up to about 1.8 Å."}, "known_errors": ["Against 9 binding energies of H, O and small molecules on Ru, Rh and Ir, derived from measurements, the mean absolute error was 0.33 eV (29% of the mean size) in rev-vdW-DF2, 0.49 (43%) in r²SCAN+rVV10, 0.33 (29%) in optB88-vdW and 0.29 (25%) in RPBE. In rev-vdW-DF2, all of them were too strong. RPBE's error is mostly that of NH₃ and two alkanes, which it binds too weakly or not at all. In rev-vdW-DF2, 7 differences between them of over 0.2 eV (0.61 on average) were 25% off, and 100% had the right sign. So rev-vdW-DF2 missed our pass mark (0.2 eV and 25%, with differences under 50% off and 85% right in sign). Trends between faces are barely tested. No measured case had a halogen, a precursor or a large ligand, or was on Mo or a compound.", "That check is of clean faces. Among spectators only two values were checked, water's binding among O on Ru and CO's barrier to burning among O on Rh (with 0.44 of a layer, against the measured 0.5), and the mean absolute error was 0.18 eV (20% of the mean size) in rev-vdW-DF2, 0.33 (37%) in r²SCAN+rVV10, 0.18 (21%) in optB88-vdW and 0.27 (30%) in RPBE. These are too few for a pass.", "A lower arrangement may exist. A fragment that is no step's reactant has seldom had such a start.", "Of 161 random states and tops on covered faces, a search twice as long from another seed found one lower by over 0.1 eV for 29 (18%), by 1.12 eV at most, and only a higher one for 25. It found one for 1 of the 2 that had none.", "In 14 random cases with no spin in the narrower cells, VASP's r²SCAN+rVV10 gave the saddles' heights over their two ends within 0.008 eV of this program's on average (1.0% of their mean size), and 0.04 eV at worst."], "search": "The learned potential PET-MAD relaxed 64 starts, and then 32 changes to the lowest. Some were set aside, as two spectators came within bonding distance (16 starts); it bonded to a spectator (2 starts); one of the slab's atoms left its site (1 start). Another learned potential relaxed the lowest again. DFT relaxed 4 of the proposed structures.", "reaction": "2 CH4(g) → CHC* + 3.5 H2(g)", "its_energy_eV": {"covered": {"r²SCAN+rVV10": 3.6, "optB88-vdW": 2.99, "RPBE": 3.55, "signs": "agree"}, "clean": {"rev-vdW-DF2": 3.26, "r²SCAN+rVV10": 3.63, "optB88-vdW": 3.11, "RPBE": 3.73}}, "rise_from_the_clean_face_eV": {"rev-vdW-DF2": -0.01, "r²SCAN+rVV10": -0.04, "optB88-vdW": -0.12, "RPBE": -0.18, "range": "0.17 eV, of values near zero (0.11 eV without RPBE)", "signs": "too near zero to tell"}, "in_rev-vdW-DF2": {"bonded": "C to 2 Al; C to 1 Al", "bonded_on_the_clean_face": "C to 3 Al; C to 2 Al", "bonds_to_the_slab_Å": {"C1–Al(s)": [2.02, 2.38], "C2–Al(s)": [2.35]}, "own_bonds_Å": {"C1–C2": 1.23, "C2–H3": 1.08}, "bader_charge_e": -0.81, "bader_charges_e": {"C1": -0.47, "C2": -0.52, "H3": 0.18}, "work_function_eV": {"the_layer_alone": 4.36, "with_it": 4.11}, "wavenumbers_cm-1": "104 199 265 307 419 654 719 1959 3306", "to_the_nearest_spectators_Å": ["C1–O(l) 2.58", "C2–O(l) 3.01", "C1–O(l) 3.10"], "structure_Å": "C1 0.00 0.00 1.76; C2 -0.99 0.15 2.48; H3 -1.79 0.16 3.20; Al(s) -1.56 1.29 0.51; Al(s) 1.36 0.28 0.29; O(l) 0.07 1.60 -0.26; O(l) -2.78 0.03 0.06; O(l) 1.69 -1.46 -0.39"}, "doubts": ["Some of these results are doubtful; see the notes after them."], "notes_on_the_results": {"doubts": ["CHC*, with the layer, moves an atom of the slab by about 2.35 Å, so it doesn't simply lie on the face as that was cut.", "CHC* on the clean face moves distant atoms of the slab by up to 0.54 Å, so its energy may include a change of the face itself."]}, "run_times": ["a search for a fragment's layers with the learned potential PET-MAD (120 atoms): 2,505 s on 16 vCPUs (AMD EPYC).", "anneals by molecular dynamics, and relaxations with a learned potential, and not DFT (108 atoms): 103 s on one shared H100.", "relaxations with a learned potential, and not DFT, 2 runs (108 to 111 atoms): 1 s each on one shared H100.", "rev-vdW-DF2 relaxation of a slab in our DFT code, 9 runs (108 to 111 atoms): 88 to 477 s each on 16 vCPUs (AMD EPYC, Intel Xeon).", "rev-vdW-DF2 single point on a slab in our DFT code, with a search for lower electronic states, 6 runs (108 to 111 atoms): 48 to 783 s each on 16 vCPUs (AMD EPYC, Intel Xeon).", "a search for a fragment's poses with the learned potential PET-MAD (91 atoms): 115 s on 16 vCPUs (AMD EPYC).", "a search for a fragment's poses among spectators with the learned potential PET-MAD (111 atoms): 828 s on 16 vCPUs (AMD EPYC).", "r²SCAN+rVV10 single point on a slab in our DFT code, with a search for lower electronic states, 3 runs (108 to 111 atoms): 229 to 676 s each on 16 vCPUs (Intel Xeon).", "optB88-vdW single point on a slab in our DFT code, with a search for lower electronic states, 3 runs (108 to 111 atoms): 57 to 87 s each on 16 vCPUs (AMD EPYC, Intel Xeon).", "RPBE single point on a slab in our DFT code, with a search for lower electronic states, 3 runs (108 to 111 atoms): 37 to 76 s each on 16 vCPUs (AMD EPYC, Intel Xeon).", "rev-vdW-DF2 force constants of an adsorbate by finite differences in our DFT code (111 atoms): 522 s on 16 vCPUs (AMD EPYC)."]}